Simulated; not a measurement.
{"formula": "ScZr2Sb", "space_group": "Cmcm", "property": "Mössbauer parameters", "of": {"nucleus": "121Sb"}, "method": {"name": "r²SCAN", "program": "dft", "known_error": "In our tests its isomer shifts missed 16 measured ones by 0.5 mm/s on average, and its quadrupole couplings missed 83 measured ones of various elements, three of them Sb's, by 10% in the median."}, "notes": ["The parameters are for atoms at rest. Velocities are for the γ ray of 37.13 keV. The coupling is eQVzz, for the ground level's tabulated quadrupole moment Q of −543 mb (Stone, IAEA, INDC(NDS)-0833, 2021).", "The isomer shift is against InSb, from the density at the nucleus by a straight line that is fitted to the measured shifts of 16 sites. In our tests that line put InSb itself at +0.47 mm/s, and not at zero. How well it ranks similar crystals hasn't been tested.", "Spin–orbit coupling is left out, which can move the gradients at and beside Sb. In our tests it moved some heavy elements' by next to nothing, and Bi's in Bi₂Se₃ by over half."], "values": {"sites": {"Sb": {"isomer_shift_mm_per_s": 2.03, "quadrupole_coupling_mm_per_s": 0.96, "Vzz_1e21_V_per_m2": -2.2, "asymmetry": 0.17, "Vzz_axis": "along b (towards a neighbouring Sc)"}}}, "structure": {"cell": {"a": 4.257, "b": 20.637, "c": 4.276}, "sites": [["Sc", "4c", 0, 0.1912, 0.25], ["Zr", "4c", 0, 0.5569, 0.25], ["Zr", "4c", 0, 0.943, 0.25], ["Sb", "4c", 0, 0.3323, 0.25]], "relaxed_in": "r²SCAN", "starting_structure": "a calculated one from the Alexandria database"}, "ground_state": {"method": "r²SCAN", "program": "dft", "energy_above_hull_meV_per_atom": 0, "magnetic_order": "none"}, "notes_on_the_results": {"notes": ["By Löwdin's projections, Sb's valence shell holds 1.55 s and 4.05 p electrons, of which the p orbital along the axis of Vzz holds 1.35 electrons, and the two across it 1.35 each on average. These counts move charge from anions to cations, so they compare only between sites with like neighbours, and to about 0.03 electron. In our tests an imbalance of under 0.2 electron followed the gradient poorly. In a few test crystals an s electron was worth about −19 mm/s of shift, and a p electron +1."]}, "run_times": {"this_property": ["r²SCAN single point with electric field gradients, 2 runs (8 atoms): 13 s (1,200 k-points) and 16 s (2,160 k-points) on 16 vCPUs (AMD EPYC).", "r²SCAN single point (8 atoms, 480 k-points): 28 s on 4 vCPUs (AMD EPYC).", "Together these used 9.6 vCPU-minutes."]}}